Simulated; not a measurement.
{"formula": "ScZrRu", "space_group": "Cmcm", "property": "relaxed structure and formation energy", "method": {"name": "r²SCAN", "program": "dft", "known_error": "On alloys and other crystals with few anions or none in our tests, it missed measured formation enthalpies by 0.05 eV per atom and volumes by 1.5% on average. Its competing phases and elements may have used any of our builds. Put on one zero, their energies agreed within 0.13 meV per atom in nine of ten, but about one magnetic run in fifty ended in another state."}, "notes": ["A learned potential took the relaxation's first steps, and DFT finished it. No distortion of lower symmetry was looked for, except any that an order of spins or orbitals brings, so the crystal may be unstable against one.", "The hull is built from a list of measured and predicted phases of these elements, in the same method. Most of those were relaxed by a learned potential and then loosely by DFT, which in a few left the potential's cell as it was.", "In our tests the cohesive energies of 22 transition metals missed by 0.4 eV per atom on average, and a compound carries its elements' errors in proportion.", "The states at the Fermi level are averaged over about 0.1 eV.", "The formation energy is relative to hcp Sc (ferromagnetic in r²SCAN, unlike the real metal; the moments lower that metal by about 40 meV per Sc atom), ω-Zr (lower in r²SCAN than its usual form) and hcp Ru.", "Our list of phases has no other structure of this formula, so none was compared."], "structure": {"cell": {"a": 3.322, "b": 14.212, "c": 4.852}, "sites": [["Sc", "4c", 0, 0.0729, 0.25], ["Zr", "4c", 0, 0.7776, 0.25], ["Ru", "4c", 0, 0.4204, 0.25]], "relaxed_in": "r²SCAN", "before_relaxation": {"source": "a calculated one from the Alexandria database", "space_group": "Cmcm", "cell": {"a": 3.319, "b": 14.32, "c": 4.85}, "sites": [["Sc", "4c", 0, 0.0736, 0.25], ["Zr", "4c", 0, 0.7758, 0.25], ["Ru", "4c", 0, 0.4207, 0.25]]}}, "values": {"formation_energy_eV_per_atom": -0.464, "energy_above_hull_meV_per_atom": 37, "cohesive_energy_eV_per_atom": 5.8, "band_gap_eV": 0.0, "states_at_fermi_level_per_eV_per_atom": 0.66, "unenhanced_sommerfeld_coefficient_mJ_per_K2_per_mol_of_atoms": 1.56, "density_g_per_cm3": 6.88, "volume_Å3_per_atom": 19.09, "magnetic_order": "none", "dimensions_of_bonding": 3, "is_polar": false, "nearest_neighbours_Å": {"Zr–Ru": 2.62, "Sc–Ru": 2.73}, "neighbours": {"Sc": "6 Ru (2 at 2.73 and 4 at 2.94 Å), 4 Sc (2 at 3.19 and 2 at 3.32 Å) and 4 Zr (2 at 3.22 and 2 at 3.35 Å)", "Zr": "2 Ru at 2.62 Å (79° apart), 6 Zr (4 at 3.04 and 2 at 3.32 Å) and 4 Sc (2 at 3.22 and 2 at 3.35 Å)", "Ru": "2 Zr at 2.62 Å and 6 Sc (2 at 2.73 and 4 at 2.94 Å)"}, "shortest_distances_of_other_pairs_Å": {"Ru–Ru": 3.32}, "lowest_mixture_of_other_formulas": [{"formula": "Sc2Ru", "space_group": "I4/mmm", "share_of_atoms": 0.419, "formation_energy_eV_per_atom": -0.506, "structure_is_from": "OQMD"}, {"formula": "ScZr5Ru6", "space_group": "Cmmm", "share_of_atoms": 0.387, "formation_energy_eV_per_atom": -0.735, "structure_is_from": "Alexandria"}, {"formula": "ScZr8", "space_group": "P6/mmm", "share_of_atoms": 0.194, "formation_energy_eV_per_atom": -0.02, "structure_is_by_analogy": true}], "energy_above_that_mixture_meV_per_atom": 37}, "notes_on_the_results": {"notes": ["No lower state came from starting with parallel or opposed spins."]}, "run_times": {"relaxation_and_ground_state": ["The learned potential PET-MAD, first guess at the structure, which DFT may not use (6 atoms): 12 s on 4 vCPUs (AMD EPYC).", "r²SCAN single point, 8 runs: from 9 s (6 atoms, 288 k-points, light settings) to 26 s (12 atoms, 144 k-points, spin-polarised, light settings) on 4 vCPUs (AMD EPYC), summing to 2.2 min.", "r²SCAN single point, 3 runs (12 atoms, 144 k-points, spin-polarised, light settings): 12 to 14 s each on 16 vCPUs (AMD EPYC), summing to 39 s.", "r²SCAN relaxation (6 atoms, 360 k-points, 5 steps): 22 s on 4 vCPUs (AMD EPYC).", "r²SCAN single point with band energies (6 atoms, 360 k-points, bands at 319 k-points): 10 s on 16 vCPUs (AMD EPYC).", "Together these used 24 vCPU-minutes."]}}